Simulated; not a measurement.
{"formula": "CoFeCrO4", "space_group": "P4_122", "property": "magnetic ground state among collinear orders", "method": {"name": "r²SCAN+U (U = 2.3 eV on Co, 2.5 eV on Fe and 1 eV on Cr)", "program": "dft", "known_error": "On oxides and halides with a U in our tests, it told rightly whether a magnet has a net moment or is an antiferromagnet in 158 of 184, missed measured ordered moments by 0.3 μB on average, and gave an order to 10 of 11 that really have none. Its competing phases and elements may have used any of our builds. Put on one zero, their energies agreed within 0.13 meV per atom in nine of ten, but about one magnetic run in fifty ended in another state."}, "notes": ["The moments are spins alone, and a site's is that within a sphere whose radius is about 0.4 of its atom's shortest bond.", "A label such as O1 counts that element's sites, in the structure's order.", "In our tests on oxides, the gap in r²SCAN with a U missed measured ones by 0.5 eV on average, and was about as often too wide as too narrow."], "caution": "Some of these results are doubtful; see the notes after them.", "structure": {"cell": {"a": 5.943, "c": 8.392}, "sites": [["Co", "4c", 0.2512, 0.2512, 0.375], ["Fe", "4a", 0, 0.2516, 0], ["Cr", "4b", 0.5, 0.2514, 0], ["O", "8d", 0.0224, 0.2533, 0.7585], ["O", "8d", 0.2533, 0.4787, 0.9874]], "relaxed_in": "r²SCAN+U (U = 2.3 eV on Co, 2.5 eV on Fe and 1 eV on Cr)", "starting_structure": "a calculated one from the Open Quantum Materials Database"}, "values": {"magnetic_order": "ferrimagnetic", "kind_of_order_is_decided_in_this_method": true, "net_moment_μB_per_formula_unit": 2.0, "magnetisation_T": 0.31, "site_moments_μB": {"Co": -2.47, "Fe": 3.99, "Cr": [2.43, -2.43], "O1": 0.15, "O2": 0.07}, "list_of_orders": [{"order": "the ground state's order (spins opposed in half of the Cr–Cr pairs at 2.97 Å, half of the Cr–Fe pairs at 2.98 Å and half of the Co–Cr pairs at 3.48 Å)", "energy_meV_per_magnetic_atom": -71}, {"order": "Co opposed to Fe and Cr (spins opposed in none of the Cr–Cr pairs at 2.97 Å, none of the Cr–Fe pairs at 2.98 Å and all of the Co–Cr pairs at 3.48 Å)", "energy_meV_per_magnetic_atom": -71}, {"order": "Co and Cr opposed to Fe (spins opposed in none of the Cr–Cr pairs at 2.97 Å, all of the Cr–Fe pairs at 2.98 Å and none of the Co–Cr pairs at 3.48 Å)", "energy_meV_per_magnetic_atom": -70}, {"order": "spins opposed in all of the Cr–Cr pairs at 2.97 Å, half of the Cr–Fe pairs at 2.98 Å and half of the Co–Cr pairs at 3.48 Å", "energy_meV_per_magnetic_atom": -60}, {"order": "Co and Fe opposed to Cr (spins opposed in none of the Cr–Cr pairs at 2.97 Å, all of the Cr–Fe pairs at 2.98 Å and all of the Co–Cr pairs at 3.48 Å)", "energy_meV_per_magnetic_atom": -47}, {"order": "parallel spins", "energy_meV_per_magnetic_atom": 0}]}, "measured": ["Measured on FeCoCrO4 (spinel, Fd-3m): saturation moment per atom 0.143 μB.", "Measured on CoFeCrO4 (spinel, Fd-3m): saturation moment per atom 0.143 μB (4 K)."], "ground_state": {"method": "r²SCAN+U", "program": "dft", "energy_above_hull_meV_per_atom": 8}, "notes_on_the_results": {"notes": ["By their coarse meshes of k-points, the list's energies can be several meV off.", "Spins are opposed in half of the Cr–Cr pairs at 2.96 Å and in half of the Cr–Fe pairs at 2.97 Å.", "This is the lowest state found from 58 collinear starts. The list's distances and energies, per Co or Fe or Cr atom, are from rougher runs with fewer k-points, on the structure relaxed from parallel spins. With the two compared states relaxed and with the full k-points, this state lies 74 meV per Co or Fe or Cr atom below parallel spins. In rougher runs, whose k-points may differ, another magnetic order lies only 0.6 meV per Co or Fe or Cr atom above the one that is given, and has a gap in r²SCAN+U that is about 0.3 eV narrower. The list leaves out further states, from −65 up.", "By our own fit to the orders' energies, the couplings compete. So a non-collinear order, which this search leaves out, may be lower.", "In its magnetic order, a distortion shifts atoms by up to 0.01 Å, which is averaged out in the structure that is given.", "The electrons with a U may settle in several states, and this is the lowest that a search found in this cell."]}}